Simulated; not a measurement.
{"formula": "Zr5Ge3", "space_group": "P6_3/mcm", "property": "relaxed structure and ground state", "method": {"name": "LDA", "program": "dft", "in_general": "The crystal is relaxed with density functional theory in a plane-wave PAW code, using LDA, the local density approximation, with spin. DFT starts from a learned potential's guess (PET-MAD or PET-OMat) where that lies near the starting structure, and from the starting structure too where the guess goes far. A few collinear magnetic orders are tried wherever a moment survives, and the relaxation keeps the starting symmetry unless such an order lowers it. All this is at 0 K, for perfectly ordered crystals, without zero-point energy, spin–orbit coupling, a Hubbard U or long-range dispersion forces.", "caveats": ["Its PAW files were made for PBE, and in tests two programs' LDA formation energies typically differed by 0.01 eV per atom, and by 0.02 in oxides."]}, "values": {"volume_Å3_per_atom": 18.86, "density_g_per_cm3": 7.42, "formation_energy_eV_per_atom": -0.879, "band_gap_eV": 0.0, "magnetic_order": "none"}, "structure": {"cell": {"a": 7.955, "c": 5.506}, "sites": [["Zr", "4d", "1/3", "2/3", 0], ["Zr", "6g", 0.2532, 0, 0.25], ["Ge", "6g", 0.6118, 0, 0.25]], "relaxed_in": "LDA", "starting_structure": "a calculated one from the Materials Project", "before_relaxation": {"space_group": "P6_3/mcm", "cell": {"a": 8.077, "c": 5.62}, "sites": [["Zr", "4d", "1/3", "2/3", 0], ["Zr", "6g", 0.2541, 0, 0.25], ["Ge", "6g", 0.6119, 0, 0.25]]}}, "notes_on_the_results": {"notes": ["Relaxed Zr₅Ge₃: space group P6_3/mcm, 16 atoms in the primitive cell, 18.86 Å³ per atom, 7.42 g/cm³", "Neighbours: Zr1 has 8 Zr (2 at 2.75 and 6 at 3.32 Å) and 6 Ge at 2.82 Å. Zr2 has 5 Ge (2 at 2.72, 1 at 2.85 and 2 at 2.96 Å) and 10 Zr (4 at 3.32, 4 at 3.41 and 2 at 3.49 Å). Ge has 9 Zr at 2.72 to 2.96 Å. The shortest Ge–Ge distance is 3.28 Å.", "Formation energy: −0.879 eV per atom, from ω-Zr (space group P6/mmm; LDA puts this form 15 meV per atom lower than hcp Zr) and Ge (space group Fd-3m).", "Magnetism: no moments. No lower state came from starting with parallel spins.", "Band gap (LDA): none, so it is a metal. The density of states at the Fermi level, averaged over about 0.1 eV, is 0.41 per eV per atom."]}, "run_times": {"this_calculation": ["LDA single point, 5 runs (16 atoms): from 8 s (36 k-points, spin-polarised) to 16 s (441 k-points) on 4 vCPUs (AMD EPYC), summing to 58 s.", "LDA relaxation (16 atoms, 175 k-points, 5 steps): 18 s on 16 vCPUs (Intel Xeon).", "LDA single point with band energies (16 atoms, 175 k-points, bands at 96 k-points): 8 s on 16 vCPUs (AMD EPYC).", "Together these used 11 vCPU-minutes."]}}